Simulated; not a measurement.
{"formula": "CoTi2Se4", "space_group": "C2/m", "property": "phonon spectrum", "method": {"name": "harmonic phonons by finite displacements in r²SCAN", "program": "Our DFT code for the forces and phonopy 4.13 for the interpolation, with our own scripts for the force constants and sums", "known_error": "In our tests of r²SCAN, 11 of 136 crystals with a measured structure had an imaginary mode, and in 7 crystals whose lowest mode was at 20i to 73i cm⁻¹, VASP's lay within 9 cm⁻¹ of it."}, "notes": ["The force constants are from frozen waves at 12 distinct wavevectors, on a superlattice that is at least 13 Å across.", "Its magnetic state has less symmetry than its space group, as has any distortion that comes with it, which can split modes, and where it makes two kinds of one named point, the softer is listed.", "The electrons are smeared by 0.15 eV, which weakens any anomaly that comes from the Fermi surface.", "The zone's boundary is listed only where a wave doubles the cell.", "The k-points can move a metal's low modes far: in our tests a denser mesh raised one by half in one metal, and made a large imaginary one real in another.", "The dispersion's lines are in the reciprocal axes of the conventional cell, and run from Γ up to the wave that doubles the primitive cell. A point with * is interpolated, which is least sure for the lowest branches, and can make a real mode imaginary. The moments make some equivalent directions unlike. Each line is only one of those, and its indices don't say which.", "A negative frequency is an imaginary one.", "Wavevectors q are in the reciprocal axes of the conventional cell.", "The remaining notes are on the crystal's structure and ground state.", "Without a U, r²SCAN can turn an insulating sulfide or selenide with moments into a metal, as r²SCAN did GaV₄S₈ in our tests, though most such metals had no gap in HSE06 either.", "r²SCAN can give a metal moments that are too large, or that the real one lacks, and can choose the wrong order.", "r²SCAN puts the magnetic metals Cr, Fe and Co too low in energy beside many of their compounds, so this crystal's energy above the hull may be too high."], "caution": "Some of these results are doubtful; see the notes after them.", "values": {"has_imaginary_modes": true, "most_imaginary_frequency_cm-1": -91, "most_imaginary_at": "q = (1/2, 1/2, 0)", "highest_frequency_cm-1": 323, "optical_frequencies_at_gamma_cm-1": [110, 115, 120, 125, 137, 143, 154, 165, 176, 176, 196, 206, 208, 210, 220, 228, 280, 309], "frequencies_at_zone_boundary_cm-1": {"q = (1/2, 1/2, 0)": [-91, 86, 91, 109, 117, 118, 129, 136, 148, 167, 169, 179, 181, 188, 192, 198, 206, 223, 230, 239, 257], "q = (1, 0, 1/2)": [-15, 58, 73, 73, 84, 109, 111, 120, 130, 151, 171, 176, 188, 188, 194, 196, 201, 221, 240, 272, 287], "q = (0, 0, 1/2)": [32, 68, 74, 83, 93, 96, 122, 127, 145, 155, 167, 170, 172, 177, 188, 191, 196, 220, 237, 271, 292], "q = (1, 0, 0)": [62, 64, 96, 99, 100, 108, 125, 131, 149, 152, 166, 178, 186, 191, 199, 200, 202, 210, 225, 275, 323], "q = (1/2, 1/2, 1/2)": [97, 99, 108, 111, 118, 131, 143, 146, 153, 154, 170, 179, 183, 197, 200, 207, 209, 218, 221, 275, 284]}, "dispersion_cm-1": {"(ζ, 0, 0)": {"ζ = 0": [0, 0, 0, 110, 115, 120, 125, 137, 143, 154, 165, 176, 176, 196, 206, 208, 210, 220, 228, 280, 309], "ζ = 1/4*": [20, 22, 32, 112, 114, 118, 124, 133, 144, 154, 167, 176, 177, 197, 204, 207, 209, 219, 228, 280, 311], "ζ = 1/2*": [39, 42, 61, 109, 113, 117, 124, 125, 146, 154, 168, 176, 181, 197, 198, 204, 206, 215, 227, 278, 317], "ζ = 3/4*": [55, 57, 84, 103, 106, 113, 124, 128, 148, 153, 167, 177, 185, 193, 198, 201, 203, 212, 225, 276, 321], "ζ = 1": [62, 64, 96, 99, 100, 108, 125, 131, 149, 152, 166, 178, 186, 191, 199, 200, 202, 210, 225, 275, 323]}, "(0, ζ, 0)": {"ζ = 0": [0, 0, 0, 110, 115, 120, 125, 137, 143, 154, 165, 176, 176, 196, 206, 208, 210, 220, 228, 280, 309], "ζ = 1/4*": [34, 69, 79, 96, 111, 117, 134, 136, 143, 158, 160, 165, 166, 192, 197, 204, 218, 221, 233, 240, 282], "ζ = 1/2*": [-72, 87, 98, 103, 118, 120, 131, 134, 149, 160, 169, 182, 183, 188, 189, 201, 212, 223, 228, 239, 255], "ζ = 3/4*": [47, 72, 77, 87, 109, 114, 123, 139, 151, 163, 169, 173, 184, 188, 194, 198, 213, 217, 225, 237, 292], "ζ = 1": [62, 64, 96, 99, 100, 108, 125, 131, 149, 152, 166, 178, 186, 191, 199, 200, 202, 210, 225, 275, 323]}, "(0, 0, ζ)": {"ζ = 0": [0, 0, 0, 110, 115, 120, 125, 137, 143, 154, 165, 176, 176, 196, 206, 208, 210, 220, 228, 280, 309], "ζ = 1/8*": [19, 22, 32, 108, 113, 117, 124, 126, 152, 155, 164, 175, 178, 195, 196, 207, 209, 222, 230, 278, 307], "ζ = 1/4*": [33, 44, 60, 100, 102, 110, 121, 123, 151, 155, 165, 172, 180, 188, 191, 200, 201, 222, 234, 273, 302], "ζ = 3/8*": [36, 62, 71, 87, 95, 101, 122, 124, 146, 155, 166, 169, 178, 182, 189, 192, 197, 221, 237, 271, 295], "ζ = 1/2": [32, 68, 74, 83, 93, 96, 122, 127, 145, 155, 167, 170, 172, 177, 188, 191, 196, 220, 237, 271, 292]}}, "density_of_states": {"bin_width_cm-1": 20, "percent_of_modes": [0, 1, 2, 4, 8, 11, 10, 9, 13, 13, 11, 7, 3, 4, 2, 1, 0], "percent_imaginary": 0.8}, "mean_frequency_cm-1": null, "zero_point_energy_meV_per_atom": null, "vibrational_entropy_J_per_K_mol_atoms": null, "isochoric_heat_capacity_J_per_K_mol_atoms": null}, "structure": {"cell": {"a": 13.382, "b": 3.599, "c": 6.223, "beta": 117.6}, "sites": [["Co", "2a", 0, 0, 0], ["Ti", "4i", 0.2494, 0, 0.2648], ["Se", "4i", 0.1182, 0, 0.4538], ["Se", "4i", 0.3757, 0, 0.0429]], "relaxed_in": "r²SCAN", "starting_structure": "a calculated one from the Materials Project"}, "ground_state": {"method": "r²SCAN", "program": "our DFT code", "energy_above_hull_meV_per_atom": 25, "magnetic_order": "antiferromagnetic"}, "notes_on_the_results": {"notes": ["The imaginary modes weren't calculated again with more k-points, although too few can make one where the bands are steep.", "There are imaginary modes at 5 of the 12 wavevectors that were calculated. The lowest calculated mode is 91i cm⁻¹ at q = (1/2, 1/2, 0). It has 70% of its kinetic energy on Ti and 24% on Se. Ti moves furthest. So in r²SCAN the crystal would distort at 0 K, but that functional can invent such a mode in a magnetic metal. In our test it gave a stable ferromagnet (hcp Co) a mode of about 250i cm⁻¹ in two codes, where PBEsol has a real one at 266 cm⁻¹.", "The sums over the modes don't count as values, since they need every mode to be real. With every imaginary mode, which is 0.8% of all, taken as a real one of the same size, the sums over the zone give a mean frequency of 162 cm⁻¹, a zero-point energy of 30.2 meV per atom, and at 298 K an entropy of 34.0 and a heat capacity of 23.6 J/(K·mol of atoms).", "The forces are those of its calculated antiferromagnetic order at 0 K."]}, "run_times": {"this_property": ["Our DFT code, r²SCAN single point, 153 runs (spin-polarised): from 68 s (14 atoms, 8×8×8 k-mesh) to 23 min (28 atoms, 256 k-points) on 16 vCPUs, summing to 12 h.", "phonopy, phonon spectrum and thermal properties from given force constants (7 atoms): 2 s on 4 vCPUs (AMD EPYC).", "phonopy, phonon density of states from given force constants (7 atoms): 2 s on 4 vCPUs (AMD EPYC).", "phonopy, phonon dispersion from given force constants (7 atoms): 2 s on 4 vCPUs (AMD EPYC).", "Together these used 185 vCPU-hours."]}}